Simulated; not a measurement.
{"formula": "KAg2FeV2O8", "space_group": "P-3", "property": "lattice thermal conductivity", "of": {"temperature_K": 600}, "method": {"name": "the phonons' Boltzmann equation with three-phonon, four-phonon and isotope scattering but none by spins, and wave-like tunnelling between branches, on forces from r²SCAN+U", "program": "The DFT code, phono3py 4.13 and FourPhonon 1.3, with our own scripts for the force constants", "known_error": "In our tests near 300 K, some in PBEsol, crystals that were too anharmonic for this method or had imaginary modes came out at 0.3 to 4 times the measured value."}, "notes": ["The crystal is taken as perfectly ordered, and any mixing of its elements on one kind of site, as in a solid solution, would usually lower the conductivity, and greatly if their masses differ widely.", "An element's sites are numbered in the order in which the structure lists them.", "Wavevectors q are in the reciprocal axes of the conventional cell.", "The remaining notes are on the crystal's structure and ground state.", "In our tests on oxides, the gap in r²SCAN with a U missed measured ones by 0.5 eV on average, and was about as often too wide as too narrow.", "r²SCAN+U can choose the wrong magnetic order, or give one to a crystal that really has none."], "caution": "Some of these results are doubtful; see the notes after them.", "values": {"conductivity_W_per_m_K": null}, "structure": {"cell": {"a": 5.471, "c": 7.291}, "sites": [["K", "1a", 0, 0, 0], ["Ag", "2d", "1/3", "2/3", 0.2806], ["Fe", "1b", 0, 0, 0.5], ["V", "2d", "1/3", "2/3", 0.7365], ["O", "2d", "1/3", "2/3", 0.9629], ["O", "6g", 0.0824, 0.3308, 0.6614]], "relaxed_in": "r²SCAN+U (U = 2.5 eV on Fe and 1 eV on V)", "starting_structure": "a calculated one from the Materials Project"}, "ground_state": {"method": "r²SCAN+U", "program": "dft", "energy_above_hull_meV_per_atom": 0, "magnetic_order": "antiferromagnetic"}, "notes_on_the_results": {"notes": ["The conductivity isn't settled, since at 600 K the calculated widths of its phonons are on average 21.4% of their frequencies, counting none as over 100%, and we trust this perturbation theory only up to 8%. Without four-phonon scattering, whose calculated rates are unsure once they are so high, the mean width would be 9.4%. The fitted force constants give no imaginary phonon.", "The solution itself came to 0.87 W/(m K), as a mean over directions. That and the figures below may be far off, and count as no values. In our tests, crystals that were too anharmonic mostly came out at 0.4 to 0.9 times their measured conductivities, but CuI at 4 times. The force constants were fitted to the forces in 50 randomly displaced supercells, with Born charges found by perturbation theory with PBEsol+U, on the crystal as relaxed in that, with a U of 3.5 eV on Fe and 2.4 eV on V.", "By direction, the solution came to 0.92 W/(m K) in the plane of a and b, and 0.79 along c.", "The forces are those of the antiferromagnetic state that was calculated, at 0 K. Its spins then have less symmetry than the crystal, so the fit averages the force constants over their domains, and misses the harmonic forces by 0.3%. Heat that the spins carry is left out, and so is their scattering of phonons. That scattering would lower the lattice's part, above all where the spins are disordered. In our test at 300 K, MnF₂, MnO and MnTe, and NiO and Fe₂O₃ with a U, came out at 0.7 to 1.4 times their measured conductivities, but Cr₂O₃ at 3.4 times.", "The heat capacity is 2.85 MJ/(m³ K). In displacements as large as classical thermal motion's, the cubic forces are 24% of the harmonic ones. The strongest bonds set that figure, which says little of a loosely held atom. Over all the modes, most of which carry little heat, the phonons' widths are on average 21.4% of their frequencies, and would be 9.4% without four-phonon scattering. Four-phonon collisions make 47% of the scattering of those that carry the heat.", "Half of the heat is carried by phonons below 51 cm⁻¹, and nine tenths below 422, in a spectrum that reaches 966 and whose widest gap runs from 436 to 706. Half is carried by free paths of over 1.2 nm, in modes that hold 0.93% of the heat capacity. Half is carried by phonons that are faster than 2.2 km/s, and half by those that live longer than 0.57 ps. These medians follow whichever modes still carry the heat, so more scattering can raise them.", "By frequency, in steps of 100 cm⁻¹ from zero, the shares of the heat are 62, 13, 8, 6, 2, 0, 0 and 6%, with 3% above 800. By branch, counted from the lowest at each wavevector, the first 6 carry 17, 26, 12, 1, 2 and 2%, and the other 36 together 40%.", "These are the 8 modes with the largest shares of the heat on this mesh of 567 wavevectors, each with its number of equivalent wavevectors, its frequency, speed and lifetime, and their joint share: branch 2 at q = (1/9, 0, 0), ×6, 23 cm⁻¹, 2.8 km/s, 7.3 ps, 8.7%; branch 3 at q = (1/9, 0, 0), ×6, 45 cm⁻¹, 5.3 km/s, 1.7 ps, 7.3%; branch 1 at q = (1/9, 0, 0), ×6, 18 cm⁻¹, 2.3 km/s, 5.3 ps, 4.3%; branch 2 at q = (1/9, 0, 1/7), ×6, 28 cm⁻¹, 2.7 km/s, 4.5 ps, 4.1%; branch 1 at q = (1/9, 0, 1/7), ×6, 25 cm⁻¹, 2.3 km/s, 5.2 ps, 3.5%; branch 1 at q = (0, 1/9, 1/7), ×6, 23 cm⁻¹, 2.2 km/s, 4.8 ps, 3.0%; branch 2 at q = (0, 1/9, 1/7), ×6, 24 cm⁻¹, 2.4 km/s, 2.8 ps, 2.0%; branch 3 at q = (0, 0, 1/7), ×2, 28 cm⁻¹, 4.1 km/s, 2.3 ps, 1.7%. The modes nearest Γ also stand for the longer waves that the mesh misses, so their shares, and those of the lowest frequencies, depend on the mesh. The four-phonon rates are sampled at random, so the lifetime and share of a mode that is scattered mostly that way can be far off.", "It would be 44% higher without four-phonon scattering, the same with one isotope of each element, and the same by relaxation times, which treat every collision as resisting the flow. Tunnelling between modes gives 67% of it, or 0.59 W/(m K), which is left out of the shares of the heat above. Our own correction for the longest sound waves, which phono3py's mesh samples poorly, gives 5% of the conductivity. In grains of 100 nm, whose walls scatter every phonon, it is 0.86 W/(m K), or 99% as much. That includes 0.59 W/(m K) of tunnelling, which was calculated again with the walls' scattering added to the modes' widths. Of the heat in those grains, tunnelling aside, half is carried below 53 cm⁻¹ and nine tenths below 429, and the lowest three branches carry 53%. With tunnelling, the conductivity within such a grain is 0.89 W/(m K) along a, 0.89 along b and 0.78 along c. Tunnelling isn't calculated again for the mean values without four-phonon scattering and with one isotope of each element, but is held at 0.59 W/(m K).", "By the fitted force constants, the lowest optical mode at Γ is 59 cm⁻¹, moving the atoms mostly perpendicular to c, with 62% of its kinetic energy on Ag and 30% on O (27% on O2); and the lowest mode of the waves that double the cell, at A, is 35 cm⁻¹, moving the atoms mostly perpendicular to c, with 38% of its kinetic energy on Ag, 37% on O (28% on O2) and 19% on K. Under 40 cm⁻¹ the fit can be off by tens of cm⁻¹, and can hide a weak instability. A mode can be low because its atoms are heavy, so these shares needn't show which atom is held most loosely.", "At 600 K its phonons are strongly damped. Heat then also shifts their frequencies, which is left out, and can change the value by a third or more. The widths and the four-phonon share may be too high, and the conductivity too low, since the crystal has stiff bonds, with phonons up to 966 cm⁻¹, and where such bonds swing, as in a molecular ion, this method can overstate four-phonon scattering.", "A separate calculation of its harmonic spectrum, by frozen waves, found no imaginary mode at its own wavevectors."]}, "run_times": {"this_property": ["Drawing of randomly displaced supercells: 2 s on 4 vCPUs (AMD EPYC).", "r²SCAN+U single point, 54 runs (spin-polarised): from 19 s (140 atoms, 1 k-point) to 92 s (140 atoms, 6 k-points) on 16 vCPUs, summing to 37 min.", "PBEsol+U single point, 2 runs (28 atoms, spin-polarised): 11 s (36 k-points) and 24 s (96 k-points) on 16 vCPUs (AMD EPYC).", "PBEsol+U relaxation (28 atoms, 36 k-points, spin-polarised, 6 steps): 25 s on 16 vCPUs (AMD EPYC).", "PBEsol+U single point with band energies, 3 runs (28 atoms, 96 k-points, spin-polarised): from 32 s (bands at 34 k-points) to 52 s (bands at 117 k-points) on 16 vCPUs (AMD EPYC), summing to 2.1 min.", "PBEsol+U DFPT permittivity and Born charges with their ground state (28 atoms, 45 k-points, further k-points of its own for the field's response, spin-polarised): 77 s on 16 vCPUs (AMD EPYC).", "phono3py and FourPhonon, phonon Boltzmann transport with three-phonon scattering and randomly sampled four-phonon processes, after a fit of force constants to given forces (14 atoms, 567 three-phonon q-points): 3.0 min on 16 vCPUs (AMD EPYC).", "Together these used 12 vCPU-hours."]}}